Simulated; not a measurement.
{"material": "amorphous Ta₅₅Ti₃₂Si₁₃ oxide", "family": "optical oxide films and glasses", "design": {"base": "Ta", "second": "Ti", "second_percent": 32, "third": "Si", "third_percent": 13, "fourth": null, "fourth_percent": 0}, "nominal_atomic_percent": {"O": 69.47, "Si": 3.97, "Ta": 16.79, "Ti": 9.77}, "method": "One cell of this glass, which learned potentials quenched from the melt and DFT then relaxed. One cell's values scatter about the glass's. Springs kept the hot anions from pairing. So fast a quench leaves more disorder than a real glass has, and the composition may really crystallise or unmix. VASP then calculated the cells in r²SCAN+rVV10 at one k-point, without spin. A cell counts as relaxed if no force is over 0.15 eV/Å. A learned potential proposes how the ions follow a strain or a field, and directions in which it slides are pinned. That can leave one cell's modulus a fifth too high. The moduli are Voigt's averages, an upper bound. Neighbours are counted within 1.32 times the cation's usual distance to its three nearest anions, and their means are over the cations. The mean bond length averages each kind of bond's median. The formation energy is from the elements' crystals and molecules, whose runs had their own cutoff and k-meshes, with no correction. The electrons' responses are plain r²SCAN's. The spectrum is of independent electrons on a finer mesh, with the empty bands raised by HSE06's shift. Tauc's line is fitted where α is 30,000 to 200,000 per cm, and no gap is given where it ends well below the cells' lowest transitions. The index is at 633 nm, from ε∞ in a finite field, with that spectrum's dispersion.", "check_against_measurements": {"summary": "Against measurements on dense films and bulk glasses of oxides and oxynitrides, this method's mean error, and its root-mean-square error in a change, were: density 1% low and 5% (45 cases); Young's modulus 18% low and 21% (29 cases); index 1% high and 3% (34 cases); dielectric constant κ 3% low and 37% (76 cases); Tauc gap 13% low and 23% (31 cases, and 1 with no value). Over amorphous materials of all sorts, they were 1% high and 2% for 50 bond lengths, and 1% high and 13% for 53 coordination numbers. No formation energy or thermal conductivity was compared.", "properties": {"density": {"bar": "met", "least_change_taken_as_resolved": "12%"}, "Young's modulus": {"bar": "missed, with an error in a change of 21% (23% among films), against a bar of 11% and 64% for predicting no change", "least_change_taken_as_resolved": "26%"}, "refractive index": {"bar": "missed, with an error in a change of 4.1% among films, against a bar of 3.5% and 19% for predicting no change", "least_change_taken_as_resolved": "7%"}, "dielectric constant κ": {"bar": "missed, with an error in a change of 37% (45% among films), against a bar of 15% and 90% for predicting no change", "least_change_taken_as_resolved": "57%"}, "Tauc gap": {"bar": "missed, with an error in a change of 23%, against a bar of 9% and 39% for predicting no change", "least_change_taken_as_resolved": "26%"}, "mean bond length": {"bar": "missed, with an error in a change of 2.7% among films, against a bar of 2% and 22% for predicting no change", "least_change_taken_as_resolved": "4%"}, "mean coordination number": {"bar": "missed, with an error in a change of 13% (15% among films), against a bar of 10% and 69% for predicting no change", "least_change_taken_as_resolved": "17%"}}}, "atoms_in_the_cell": {"O": 68, "Si": 4, "Ta": 16, "Ti": 10}, "density_g_per_cm3": 5.392, "youngs_modulus_gpa": 74.38, "mean_coordination": 5.233, "mean_bond_length_angstrom": 1.909, "formation_energy_ev_per_atom": -3.06, "static_dielectric_constant": 13.343, "refractive_index": 2.002, "tauc_gap_ev": 4.588, "bulk_modulus_gpa": 48.879, "shear_modulus_gpa": 29.839, "electronic_dielectric_constant": 3.838, "hse06_gap_between_levels_at_gamma_ev": 4.445, "failures": [], "structure_from_the_learned_potential": {"cubic_cell_side_angstrom": 11.206, "positions_angstrom": {"O": [[9.405, 1.654, 3.506], [10.253, 5.176, 6.636], [10.154, 9.301, 9.304], [5.819, 3.066, 5.073], [6.796, 2.048, 7.271], [5.553, 8.311, 6.54], [3.47, 9.43, 7.522], [10.037, 6.873, 10.848], [9.68, 9.287, 3.663], [7.263, 0.591, 4.755], [6.426, 0.132, 11.033], [11.003, 6.81, 2.634], [5.187, 2.731, 10.693], [2.947, 3.369, 4.933], [8.176, 2.352, 10.032], [2.207, 5.606, 6.452], [9.77, 7.535, 7.177], [4.13, 0.999, 4.936], [0.335, 5.7, 8.901], [3.899, 3.166, 2.524], [7.728, 4.682, 3.453], [1.754, 10.377, 9.546], [0.476, 8.042, 4.973], [8.185, 4.815, 11.18], [7.965, 2.199, 1.244], [10.682, 0.407, 9.866], [3.459, 7.201, 4.443], [8.851, 3.09, 5.852], [7.234, 10.177, 2.675], [10.524, 9.045, 0.924], [2.345, 3.192, 0.228], [5.643, 9.292, 9.007], [10.636, 2.058, 1.123], [5.507, 10.961, 6.924], [6.147, 6.951, 10.912], [5.767, 4.446, 1.535], [10.322, 10.214, 6.675], [7.981, 10.632, 8.8], [4.85, 5.254, 4.034], [1.799, 8.036, 1.691], [10.811, 3.513, 10.18], [1.786, 5.603, 3.636], [7.907, 8.834, 0.074], [6.236, 1.929, 2.784], [3.47, 7.596, 9.771], [9.352, 1.588, 7.782], [1.116, 5.713, 0.338], [3.796, 5.405, 11.037], [0.892, 8.171, 10.347], [10.431, 4.25, 4.129], [0.42, 3.221, 6.331], [1.351, 10.656, 0.915], [9.912, 4.289, 1.781], [1.165, 1.962, 3.394], [8.489, 6.767, 9.101], [9.099, 6.882, 4.608], [9.137, 11.131, 1.539], [8.032, 9.045, 5.726], [8.256, 4.132, 8.124], [0.957, 8.025, 7.84], [6.129, 7.568, 3.865], [7.234, 6.131, 6.43], [3.464, 0.47, 2.36], [4.366, 6.887, 1.969], [2.471, 9.377, 3.569], [8.477, 6.977, 1.795], [2.059, 3.885, 8.65], [4.088, 9.138, 0.695]], "Si": [[8.257, 2.713, 7.339], [4.762, 6.831, 3.498], [10.272, 3.837, 5.696], [5.079, 9.524, 7.484]], "Ta": [[4.189, 3.807, 0.632], [1.636, 7.568, 3.601], [8.877, 9.353, 1.927], [9.384, 3.194, 0.208], [3.04, 1.903, 3.65], [6.094, 3.796, 3.332], [8.025, 6.643, 11.056], [9.728, 11.044, 8.339], [9.915, 8.708, 5.538], [2.839, 9.992, 1.816], [7.807, 0.793, 2.842], [1.288, 4.294, 10.331], [2.329, 8.75, 8.85], [5.88, 1.237, 5.765], [10.619, 7.466, 8.984], [9.351, 5.791, 3.142]], "Ti": [[4.405, 7.27, 0.14], [6.885, 7.7, 5.529], [0.277, 10.16, 10.714], [6.794, 1.886, 11.021], [8.607, 5.796, 7.475], [1.003, 4.684, 7.374], [10.736, 2.658, 2.816], [0.305, 7.276, 0.827], [6.939, 9.896, 10.097], [2.993, 5.14, 4.869]]}}, "structure_relaxed_by_dft": {"cubic_cell_side_angstrom": 11.21, "positions_angstrom": {"O": [[9.518, 1.61, 3.554], [10.241, 5.144, 6.641], [10.157, 9.331, 9.305], [5.949, 2.923, 4.793], [6.691, 2.136, 7.201], [5.595, 8.198, 6.868], [3.501, 9.538, 7.552], [10.074, 6.941, 10.825], [9.745, 9.324, 3.702], [7.309, 0.578, 4.712], [6.518, 0.254, 0.163], [11.052, 6.857, 2.599], [4.856, 2.397, 10.666], [3.081, 3.367, 4.92], [7.849, 2.505, 10.34], [2.244, 5.593, 6.446], [9.807, 7.521, 7.174], [4.134, 0.968, 4.976], [0.297, 5.699, 8.86], [3.914, 3.193, 2.453], [7.653, 4.773, 3.257], [1.68, 10.439, 9.493], [0.484, 8.018, 5.007], [8.237, 4.962, 0.046], [8.144, 2.344, 1.512], [10.605, 0.446, 9.944], [3.471, 7.144, 4.33], [8.82, 3.078, 5.876], [7.318, 10.116, 2.694], [10.587, 9.071, 0.923], [2.173, 3.178, 0.188], [5.552, 9.544, 9.199], [10.685, 2.133, 1.099], [5.678, 10.841, 6.857], [6.177, 7.003, 10.809], [5.918, 3.912, 1.171], [10.233, 10.233, 6.716], [7.932, 10.694, 8.956], [4.908, 5.193, 3.915], [1.906, 7.965, 1.661], [10.644, 3.494, 10.092], [1.742, 5.549, 3.681], [7.926, 8.902, 0.099], [6.195, 1.744, 2.524], [3.481, 7.635, 9.753], [9.216, 1.62, 7.889], [1.099, 5.717, 0.256], [3.9, 5.347, 10.973], [0.931, 8.214, 10.334], [10.346, 4.262, 4.119], [0.423, 3.225, 6.249], [1.439, 10.643, 0.89], [10.003, 4.362, 1.767], [1.245, 2.002, 3.381], [8.516, 6.817, 9.08], [9.208, 6.872, 4.587], [9.194, 11.136, 1.543], [8.015, 8.986, 5.742], [8.218, 4.149, 8.164], [0.988, 8.057, 7.822], [6.095, 7.594, 3.974], [7.292, 6.078, 6.377], [3.504, 0.441, 2.385], [4.582, 6.779, 1.891], [2.414, 9.351, 3.568], [8.526, 7.102, 1.8], [1.97, 3.845, 8.628], [4.157, 9.093, 0.737]], "Si": [[8.176, 2.745, 7.353], [4.818, 6.793, 3.451], [10.235, 3.82, 5.676], [5.116, 9.547, 7.624]], "Ta": [[4.018, 3.669, 0.501], [1.588, 7.538, 3.585], [8.919, 9.328, 1.963], [9.286, 3.271, 0.243], [3.095, 1.898, 3.636], [6.081, 3.744, 3.142], [8.066, 6.78, 11.029], [9.664, 11.074, 8.409], [9.925, 8.721, 5.546], [2.886, 9.954, 1.828], [7.903, 0.779, 2.823], [1.106, 4.277, 10.265], [2.332, 8.814, 8.846], [5.904, 1.156, 5.74], [10.649, 7.508, 8.965], [9.347, 5.795, 3.102]], "Ti": [[4.444, 7.229, 0.072], [6.813, 7.699, 5.656], [0.278, 10.214, 10.733], [6.541, 2.09, 0.301], [8.623, 5.795, 7.489], [0.997, 4.671, 7.321], [10.779, 2.658, 2.781], [0.359, 7.313, 0.79], [6.882, 10.084, 10.309], [3.013, 5.134, 4.851]]}}, "run_times": ["melt and quench on the learned potential PET-MAD-S 1.6 (with VASP's single points, to correct its pressure), 6 runs (98 to 102 atoms): 10,841 to 14,034 s each on 4 vCPUs (AMD EPYC).", "r²SCAN+rVV10 relaxation in VASP, 6 runs (98 to 102 atoms): 568 to 2,191 s each on 16 vCPUs (AMD EPYC, Intel Xeon).", "r²SCAN response to a field in VASP, 4 runs (98 to 102 atoms): 1,949 to 3,143 s each on 16 vCPUs (AMD EPYC, Intel Xeon).", "r²SCAN response to a field in VASP (again, by damped steps, as the Born charges had missed their sum rule), 2 runs (98 atoms): 3,740 to 4,794 s each on 16 vCPUs (AMD EPYC).", "r²SCAN+rVV10 force constants in VASP, 4 runs (98 to 102 atoms): 673 to 969 s each on 16 vCPUs (AMD EPYC).", "r²SCAN+rVV10 elastic constants in VASP, 6 runs (98 to 102 atoms): 1,236 to 2,190 s each on 16 vCPUs (AMD EPYC, Intel Xeon).", "HSE06 levels in VASP, 4 runs (98 to 102 atoms): 203 to 338 s each on 16 vCPUs (AMD EPYC, Intel Xeon).", "r²SCAN optical spectrum in VASP, 4 runs (98 to 102 atoms): 910 to 1,538 s each on 16 vCPUs (AMD EPYC)."]}